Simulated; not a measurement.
{"formula": "Ti2MnIr", "space_group": "P4/mmm", "property": "orbital make-up of the electronic states", "method": {"name": "r²SCAN, with Löwdin's projections of the states", "program": "our DFT code", "known_error": "In our tests on 61 crystals, our DFT code and VASP agreed within 0.05 eV on a centre and 1 point on a share nine times in ten, but another choice of orbitals often changes a share by 10 to 60% of itself, and typically moves a centre by 0.1 eV, or by 0.3 for an early metal's d and 0.7 for a metal's p."}, "notes": ["Our DFT code projects the states on free atoms' orbitals, made orthogonal by Löwdin's method, and our own script averages over energy, so counts and shares are approximate.", "A shell's centre is the mean energy of the middle 80% of its filled states, over all its element's atoms, and its marks are the means around their 10% and 90% points. Its count includes its share of the bonds, so a formally empty shell has one too.", "Energies are from the Fermi level, and states are counted down to −12 eV, or −17 for Ti 3d. A shell may have gaps between its marks, so its centre is a mean and needn't be a level. Weight in a distant band can pull a mark far out, and the centre too.", "Densities of states are of both spins, and are converged to about 5%, except beside narrow peaks and in dips. Those at the Fermi level are averaged over about 0.1 eV, so beside a steep edge they take in its tail.", "The rest of the states lies in shells that aren't named, such as most elements' outer s, or in no orbital, as between the atoms. Most metals' empty p shells aren't projected on, so their neighbours' counts and shares take in part of that weight.", "These states are calculated without spin–orbit coupling, which would split Ir 5d."], "structure": {"cell": {"a": 4.291, "c": 3.031}, "sites": [["Ti", "2e", 0, 0.5, 0.5], ["Mn", "1a", 0, 0, 0], ["Ir", "1c", 0.5, 0.5, 0]], "relaxed_in": "r²SCAN", "starting_structure": "a calculated one from the Open Quantum Materials Database"}, "values": {"filled_shells": {"Ti 3d": {"electrons_per_atom": 2.9, "centre_eV": -2.5, "lower_mark_eV": -5.0, "upper_mark_eV": -0.9}, "Mn 3d": {"electrons_per_atom": 6.0, "centre_eV": -1.4, "lower_mark_eV": -3.0, "upper_mark_eV": -0.6}, "Ir 5d": {"electrons_per_atom": 7.9, "centre_eV": -4.12, "lower_mark_eV": -5.3, "upper_mark_eV": -2.5}}, "states_at_the_fermi_level_per_eV_per_atom": 0.2, "mean_states_per_eV_per_atom_in_ranges_from_the_fermi_level": {"−1.5 to 0 eV": 1.07, "−0.3 to 0 eV": 0.22, "0 to 0.3 eV": 0.25, "0 to 1.5 eV": 1.14}, "shares_at_the_fermi_level_percent": {"Ti 3d": 44, "Mn 3d": 23, "Ir 5d": 7, "the rest": 26}, "states_at_the_fermi_level_per_eV_per_atom_of_its_element": {"Ti 3d": 0.17, "Mn 3d": 0.18, "Ir 5d": 0.059}}, "ground_state": {"method": "r²SCAN", "program": "our DFT code", "energy_above_hull_meV_per_atom": 37, "magnetic_order": "none"}, "notes_on_the_results": {"notes": ["Within 1.5 eV of the Fermi level the density of states, per eV and atom and averaged over about 0.1 eV, is highest (2.40) at +1.45 eV. Within 1.5 eV of the Fermi level it is lowest (0.20) at +0.05 eV.", "The remaining notes are on the crystal's structure and ground state.", "The crystal lies 37 meV per atom above another structure of this formula, one from the Materials Project in space group Fm-3m."]}, "run_times": {"this_property": ["Our DFT code, r²SCAN single point with density of states (4 atoms, 768 k-points, 4,950-point k-mesh for the density of states): 13 s on 4 vCPUs (AMD EPYC)."]}}